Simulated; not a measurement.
{"formula": "BaAl2O4", "space_group": "P6_3", "property": "point defect", "of": {"defect": "F on O's site", "site": ["O", "6c", -0.0031, 0.8197, 0.7342]}, "method": {"name": "HSE06 supercell at one k-point, with the atoms held where r²SCAN left them after a search in PBEsol, and corrected for its size", "program": "VASP 6.6.1, with our DFT code for the band gap and the permittivities, and pydefect 0.10.1 for the correction", "known_error": "Twenty donors' levels were 0.13 eV from measured ones on average, but the eight deeper than 0.1 eV were 0.3 off and the worst 1.2."}, "notes": ["The remaining notes are on the crystal's structure and ground state.", "The gap in r²SCAN is typically 20 to 30% too narrow, by our tests."], "caution": "Some of these results are doubtful; see the notes after them.", "values": {"host_band_gap_eV": 5.8, "stable_charges": [1, -1], "transition_levels": [{"charges": "+1/-1", "above_valence_band_eV": 4.94, "below_conduction_band_eV": 0.86}]}, "structure": {"cell": {"a": 10.458, "c": 8.789}, "sites": [["Ba", "2a", 0, 0, 0], ["Ba", "6c", 0.0077, 0.5009, 0.0121], ["Al", "2b", "1/3", "2/3", 0.2018], ["Al", "2b", "1/3", "2/3", 0.8009], ["Al", "6c", 0.1539, 0.3281, 0.7048], ["Al", "6c", 0.1552, 0.3311, 0.3181], ["O", "2b", "1/3", "2/3", 1.0013], ["O", "6c", -0.0031, 0.8197, 0.7342], ["O", "6c", -0.0004, 0.3136, 0.8006], ["O", "6c", 0.1112, 0.3212, 0.5114], ["O", "6c", 0.1818, 0.6846, 0.7439], ["O", "6c", 0.1792, 0.5009, 0.2565]], "relaxed_in": "r²SCAN", "starting_structure": "a measured one from the Crystallography Open Database"}, "ground_state": {"method": "r²SCAN", "program": "our DFT code", "energy_above_hull_meV_per_atom": 0, "magnetic_order": "none"}, "notes_on_the_results": {"notes": ["Charges from +1 to −1 were calculated, in a supercell of 112 atoms whose images lie 10.5 Å apart. There, at one mean-value k-point, away from Γ, VASP relaxed twelve defect structures with PBEsol, and then, with r²SCAN, the best at each charge that the defect held. A relaxation stops, often at its first step in the second functional, once it is predicted to gain under 4 meV more in the first or 8 meV in the second, and that gain is counted. One that runs out of steps may have up to 50 meV left. The size correction (after Kumagai and Oba) uses a static permittivity of 10.6 to 10.8 by axis. Of three sites it is on the one that is lowest at a charge of +1, by 0.10 and 0.17 eV in PBEsol. Its other charges were started only there, and on another site its levels may differ. Of the six sites that O has, only three were calculated.", "VASP then ran HSE06 on three of the defect's structures and on the perfect cell, with the atoms held. Those are the states that were stable in r²SCAN or might become so, and the hybrid hasn't tested any other charge. The valence-band top is the perfect cell's highest level, moved by r²SCAN's step from its k-point to the true top, and the gap of 5.8 eV is HSE06's by our DFT code.", "As the Fermi level rises through the gap, the defect's charge goes from +1 to −1. (+1/−1) lies 4.94 eV above the valence-band top and 0.86 eV below the conduction-band bottom. It takes more than one electron at once (negative U), and there the charge 0 lies 0.76 eV higher.", "Counting from the valence-band top, the study from r²SCAN's energies, in the same gap, has (+1/−1) at 4.93 eV.", "At a charge of +1, it has 2 Al at 1.83 Å, where O had 2 Al at 1.75 Å. At a charge of −1, it has 1 Al at 2.01 Å and 2 Ba at 2.87 Å, where O had 2 Al at 1.75 Å (of which 1 Al is now 3.19 Å away), and lies 2.2 Å off the site.", "At a charge of −1 at least one starting structure didn't settle, or rearranged the whole cell, and is left out.", "At a charge of −1 it has moved so far that it is really an interstitial beside a vacancy. Only the nearest neighbours are listed, so longer bonds may be left out.", "HSE06 often makes so wide a gap too narrow, by a few tenths of an eV or, in the widest, by over 2 eV, so levels may lie further from one edge or both than is given, and one just inside the true gap may be missed."]}, "run_times": {"this_property": ["Our DFT code, r²SCAN single point (56 atoms, 3×3×3 k-mesh): 14 s on 16 vCPUs (AMD EPYC).", "Our DFT code, HSE06 single point with band energies (56 atoms, 12 k-points, bands at 1 k-point): 3.6 min on 32 vCPUs (AMD EPYC).", "Our DFT code, r²SCAN single point with band energies (56 atoms, 36 k-points, bands at 4 k-points): 24 s on 16 vCPUs (AMD EPYC).", "Our DFT code, r²SCAN DFPT Γ-point phonons, permittivity and Born charges with their ground state (56 atoms, 3×3×3 k-mesh, further k-points of its own for the field's response): 6.1 min on 16 vCPUs (AMD EPYC).", "pydefect, finite-size charge corrections, 15 runs: 2 to 6 s each on 4 vCPUs, summing to 51 s.", "Its runs, timed or not, include those on the perfect crystal, and the semilocal search for the defect's structures."]}}